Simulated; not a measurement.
{"material": "amorphous Si₄₀Hf₃₂Ta₂₈ oxide", "family": "amorphous high-κ oxides", "design": {"base": "Hf", "second": "Ta", "second_percent": 28, "third": "Si", "third_percent": 40, "fourth": null, "fourth_percent": 0, "nitrogen": 0}, "nominal_atomic_percent": {"Hf": 10.19, "O": 68.15, "Si": 12.74, "Ta": 8.92}, "method": "One cell of this glass, which learned potentials quenched from the melt and DFT then relaxed. One cell's values scatter about the glass's. Springs kept the hot anions from pairing. So fast a quench leaves more disorder than a real glass has, and the composition may really crystallise or unmix. VASP then calculated the cells in r²SCAN+rVV10 at one k-point, without spin. A cell counts as relaxed if no force is over 0.15 eV/Å. A learned potential proposes how the ions follow a strain or a field, and directions in which it slides are pinned. That can leave one cell's modulus a fifth too high. The moduli are Voigt's averages, an upper bound. Neighbours are counted within 1.32 times the cation's usual distance to its three nearest anions, and their means are over the cations. The mean bond length averages each kind of bond's median. The formation energy is from the elements' crystals and molecules, whose runs had their own cutoff and k-meshes, with no correction. The electrons' responses are plain r²SCAN's. The spectrum is of independent electrons on a finer mesh, with the empty bands raised by HSE06's shift. Tauc's line is fitted where α is 30,000 to 200,000 per cm, and no gap is given where it ends well below the cells' lowest transitions. The index is at 633 nm, from ε∞ in a finite field, with that spectrum's dispersion.", "check_against_measurements": {"summary": "Against measurements on dense films and bulk glasses of oxides and oxynitrides, this method's mean error, and its root-mean-square error in a change, were: density 1% low and 5% (45 cases); Young's modulus 18% low and 21% (29 cases); index 1% high and 3% (34 cases); dielectric constant κ 3% low and 37% (76 cases); Tauc gap 13% low and 23% (31 cases, and 1 with no value). Over amorphous materials of all sorts, they were 1% high and 2% for 50 bond lengths, and 1% high and 13% for 53 coordination numbers. No formation energy or thermal conductivity was compared.", "properties": {"density": {"bar": "met", "least_change_taken_as_resolved": "12%"}, "Young's modulus": {"bar": "missed, with an error in a change of 21% (23% among films), against a bar of 11% and 64% for predicting no change", "least_change_taken_as_resolved": "26%"}, "refractive index": {"bar": "missed, with an error in a change of 4.1% among films, against a bar of 3.5% and 19% for predicting no change", "least_change_taken_as_resolved": "7%"}, "dielectric constant κ": {"bar": "missed, with an error in a change of 37% (45% among films), against a bar of 15% and 90% for predicting no change", "least_change_taken_as_resolved": "57%"}, "Tauc gap": {"bar": "missed, with an error in a change of 23%, against a bar of 9% and 39% for predicting no change", "least_change_taken_as_resolved": "26%"}, "mean bond length": {"bar": "missed, with an error in a change of 2.7% among films, against a bar of 2% and 22% for predicting no change", "least_change_taken_as_resolved": "4%"}, "mean coordination number": {"bar": "missed, with an error in a change of 13% (15% among films), against a bar of 10% and 69% for predicting no change", "least_change_taken_as_resolved": "17%"}}}, "atoms_in_the_cell": {"Hf": 10, "O": 66, "Si": 13, "Ta": 8}, "density_g_per_cm3": 5.176, "youngs_modulus_gpa": 64.699, "mean_coordination": 4.806, "mean_bond_length_angstrom": 1.871, "formation_energy_ev_per_atom": -3.179, "bulk_modulus_gpa": 44.256, "shear_modulus_gpa": 25.749, "failures": [], "structure_from_the_learned_potential": {"cubic_cell_side_angstrom": 11.442, "positions_angstrom": {"Hf": [[9.44, 4.315, 5.93], [3.809, 3.366, 1.419], [4.82, 3.829, 9.883], [11.425, 8.69, 2.972], [10.118, 0.622, 6.642], [7.584, 7.695, 1.248], [4.353, 6.997, 10.849], [9.063, 0.475, 10.403], [6.476, 1.249, 2.366], [4.931, 8.682, 2.763]], "O": [[2.121, 9.232, 2.682], [0.554, 9.771, 4.59], [0.36, 0.151, 2.749], [2.487, 0.25, 4.184], [5.288, 2.832, 6.29], [11.1, 0.906, 10.913], [2.761, 6.948, 9.505], [7.859, 4.551, 4.753], [9.685, 7.982, 1.577], [3.128, 4.459, 2.861], [6.475, 0.664, 7.359], [8.546, 7.616, 10.836], [2.056, 0.86, 9.313], [8.806, 10.946, 5.702], [11.158, 7.212, 5.542], [5.682, 0.551, 0.78], [10.642, 2.432, 1.624], [9.587, 2.501, 6.574], [0.356, 6.782, 3.148], [9.048, 2.331, 9.721], [10.183, 10.058, 10.413], [4.241, 11.129, 10.08], [0.591, 7.439, 7.972], [9.972, 5.706, 7.243], [5.748, 3.254, 2.002], [3.779, 7.401, 3.72], [0.319, 9.088, 0.959], [1.464, 9.272, 9.8], [4.693, 10.137, 4.088], [8.689, 3.769, 0.375], [4.26, 9.843, 1.178], [7.381, 7.069, 8.005], [8.114, 2.744, 2.712], [7.837, 5.803, 2.059], [6.582, 4.683, 7.525], [9.611, 9.424, 3.555], [5.496, 5.384, 3.527], [11.367, 11.308, 8.148], [7.163, 9.62, 0.638], [4.251, 0.45, 6.034], [8.867, 0.129, 8.331], [1.722, 11.23, 0.283], [7.312, 11.28, 3.44], [4.522, 5.366, 5.872], [4.818, 1.265, 3.509], [1.876, 5.679, 5.004], [2.058, 2.29, 1.497], [7.05, 11.257, 9.906], [10.876, 4.714, 4.681], [4.403, 1.733, 8.467], [8.291, 4.961, 9.469], [3.778, 2.306, 10.829], [8.47, 1.132, 0.805], [0.105, 7.165, 10.446], [7.645, 8.408, 5.663], [0.157, 0.806, 5.344], [5.546, 7.329, 1.152], [6.606, 3.136, 10.229], [6.922, 8.553, 3.1], [5.782, 5.794, 9.765], [4.068, 4.311, 8.155], [9.598, 8.324, 7.456], [2.81, 7.66, 0.529], [5.171, 8.697, 10.298], [4.044, 4.811, 0.044], [7.188, 9.577, 7.907]], "Si": [[9.055, 2.555, 1.386], [4.076, 0.144, 4.428], [5.082, 1.395, 7.01], [3.596, 1.08, 9.743], [0.357, 6.043, 4.577], [0.931, 11.294, 4.321], [7.322, 11.112, 8.281], [10.695, 7.16, 7.099], [7.975, 8.34, 7.234], [8.174, 3.557, 10.279], [5.099, 4.324, 6.924], [7.05, 5.704, 8.727], [1.321, 7.618, 9.407]], "Ta": [[0.703, 11.051, 9.762], [5.676, 10.328, 11.184], [7.03, 4.533, 3.062], [0.639, 1.195, 1.241], [10.237, 8.291, 11.224], [3.628, 5.662, 4.233], [8.06, 9.808, 4.351], [2.295, 9.389, 0.913]]}}, "structure_relaxed_by_dft": {"cubic_cell_side_angstrom": 11.429, "positions_angstrom": {"Hf": [[9.393, 4.319, 5.932], [3.805, 3.354, 1.409], [4.837, 3.818, 9.867], [11.406, 8.681, 2.962], [10.091, 0.626, 6.64], [7.584, 7.692, 1.252], [4.353, 6.97, 10.846], [9.052, 0.472, 10.403], [6.472, 1.26, 2.352], [4.926, 8.657, 2.759]], "O": [[2.111, 9.221, 2.683], [0.559, 9.731, 4.595], [0.353, 0.112, 2.747], [2.477, 0.24, 4.19], [5.299, 2.847, 6.282], [11.084, 0.89, 10.913], [2.764, 6.93, 9.51], [7.815, 4.559, 4.755], [9.666, 7.99, 1.581], [3.13, 4.454, 2.845], [6.472, 0.681, 7.361], [8.529, 7.593, 10.825], [2.052, 0.878, 9.305], [8.782, 10.926, 5.712], [11.131, 7.2, 5.521], [5.655, 0.556, 0.775], [10.628, 2.408, 1.647], [9.552, 2.5, 6.562], [0.334, 6.763, 3.125], [9.074, 2.328, 9.735], [10.174, 10.046, 10.413], [4.234, 11.112, 10.055], [0.609, 7.414, 7.942], [9.944, 5.708, 7.237], [5.748, 3.259, 1.988], [3.747, 7.409, 3.726], [0.326, 9.051, 0.943], [1.459, 9.25, 9.772], [4.693, 10.132, 4.065], [8.688, 3.771, 0.395], [4.258, 9.827, 1.181], [7.382, 7.074, 8.01], [8.107, 2.74, 2.733], [7.841, 5.805, 2.044], [6.595, 4.688, 7.523], [9.608, 9.464, 3.527], [5.477, 5.404, 3.491], [11.347, 11.306, 8.145], [7.163, 9.623, 0.645], [4.258, 0.462, 6.016], [8.859, 0.146, 8.333], [1.717, 11.205, 0.273], [7.28, 11.275, 3.443], [4.533, 5.368, 5.85], [4.796, 1.279, 3.483], [1.855, 5.659, 4.992], [2.066, 2.268, 1.511], [7.039, 11.236, 9.901], [10.823, 4.704, 4.672], [4.401, 1.752, 8.457], [8.307, 4.96, 9.469], [3.783, 2.302, 10.825], [8.431, 1.137, 0.807], [0.101, 7.137, 10.419], [7.658, 8.384, 5.648], [0.137, 0.792, 5.336], [5.542, 7.324, 1.157], [6.622, 3.126, 10.223], [6.922, 8.538, 3.094], [5.795, 5.784, 9.77], [4.079, 4.331, 8.149], [9.602, 8.328, 7.456], [2.827, 7.636, 0.558], [5.172, 8.678, 10.292], [4.053, 4.807, 0.04], [7.185, 9.578, 7.886]], "Si": [[9.043, 2.55, 1.405], [4.071, 0.152, 4.412], [5.083, 1.411, 6.996], [3.595, 1.087, 9.73], [0.335, 6.023, 4.558], [0.925, 11.261, 4.325], [7.316, 11.109, 8.273], [10.685, 7.154, 7.085], [7.978, 8.338, 7.224], [8.19, 3.555, 10.28], [5.11, 4.337, 6.915], [7.067, 5.706, 8.73], [1.321, 7.597, 9.387]], "Ta": [[0.708, 11.039, 9.755], [5.666, 10.317, 11.172], [7.016, 4.54, 3.048], [0.638, 1.184, 1.253], [10.227, 8.275, 11.203], [3.613, 5.661, 4.223], [8.048, 9.8, 4.336], [2.298, 9.37, 0.912]]}}, "run_times": ["melt and quench on the learned potential PET-MAD-S 1.6 (with VASP's single points, to correct its pressure), 6 runs (97 to 101 atoms): 7,497 to 9,800 s each on 4 vCPUs (AMD EPYC).", "r²SCAN+rVV10 relaxation in VASP, 6 runs (97 to 101 atoms): 288 to 927 s each on 16 vCPUs (AMD EPYC, Intel Xeon).", "r²SCAN response to a field in VASP, 4 runs (97 to 101 atoms): 1,549 to 2,278 s each on 16 vCPUs (AMD EPYC, Intel Xeon).", "r²SCAN+rVV10 force constants in VASP, 4 runs (97 to 101 atoms): 482 to 848 s each on 16 vCPUs (AMD EPYC, Intel Xeon).", "r²SCAN+rVV10 elastic constants in VASP, 6 runs (97 to 101 atoms): 674 to 1,284 s each on 16 vCPUs (AMD EPYC, Intel Xeon).", "HSE06 levels in VASP, 4 runs (97 to 101 atoms): 158 to 274 s each on 16 vCPUs (AMD EPYC, Intel Xeon).", "r²SCAN optical spectrum in VASP, 4 runs (97 to 101 atoms): 344 to 970 s each on 16 vCPUs (AMD EPYC, Intel Xeon).", "r²SCAN response to a field in VASP (again, by damped steps, as the Born charges had missed their sum rule), 2 runs (97 to 101 atoms): 1,458 to 1,777 s each on 16 vCPUs (AMD EPYC)."]}